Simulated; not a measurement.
{"formula": "NiP2O7", "space_group": "P2_1", "property": "dielectric response", "method": {"name": "r²SCAN+U (U = 2.4 eV on Ni) perturbation theory, at 0 K", "program": "dft", "known_error": "In our tests against measurements, in r²SCAN without a U, electronic permittivities over 5, in transition metals' compounds, were typically 16% too high (12 crystals), and static ones under 20 in those compounds were 13% off (10, mostly measured at room temperature)."}, "notes": ["In our tests on crystals that have gaps under 1.5 eV and no Pb or Bi, the electronic permittivity was up to 40% off.", "The indices and the reflectance, at normal incidence, hold well below the gap and above the vibrations, and the polarisability is by Clausius and Mossotti's relation. A single permittivity is a mean over directions, and the single index and the reflectance follow from the mean electronic permittivity. The principal indices are listed lowest first, and the birefringence is their spread.", "Tensors have x along a and y in the plane of a and b, and a Born tensor is that of the atom at its site's listed position, with a row for each direction of the field. An element's sites are numbered in the structure's order.", "The listed frequencies are harmonic, at Γ and transverse, with each degenerate set given once. Stability away from Γ wasn't calculated.", "The static permittivity is for a cell that keeps its shape, so it leaves out any part from a piezoelectric strain.", "The remaining notes are on the crystal's structure and ground state.", "In a compound of low-spin Fe, Co or Ni without moments, the gap in r²SCAN+U can be too wide as well as too narrow."], "caution": "Some of these results are doubtful; see the notes after them.", "structure": {"cell": {"a": 4.621, "b": 7.582, "c": 6.729, "beta": 105.83}, "sites": [["Ni", "2a", 0.2213, 0, 0.2282], ["P", "2a", 0.2255, 0.7323, 0.6005], ["P", "2a", 0.3892, 0.3213, 0.008], ["O", "2a", -0.0584, 0.6932, 0.6678], ["O", "2a", 0.1497, 0.4623, 0.9625], ["O", "2a", 0.1103, 0.8353, 0.4013], ["O", "2a", 0.2825, 0.1308, 0.0108], ["O", "2a", 0.4238, 0.8679, 0.7619], ["O", "2a", 0.4122, 0.5672, 0.5885], ["O", "2a", 0.4019, 0.8119, 0.1335]], "relaxed_in": "r²SCAN+U (U = 2.4 eV on Ni)", "starting_structure": "a calculated one from the Alexandria database"}, "values": {"static_permittivity": 10.4, "electronic_permittivity": 6.71, "ionic_permittivity": 3.65, "refractive_index": 2.59, "principal_refractive_indices": [2.192, 2.625, 2.903], "birefringence": 0.711, "reflectance_below_the_gap": 0.196, "electronic_polarisability_Å3_per_formula_unit": 17.7, "static_permittivity_tensor": [[11.4, 0, -2.44], [0, 10.6, 0], [-2.44, 0, 9.03]], "electronic_permittivity_tensor": [[7.23, 0, -1.7], [0, 6.89, 0], [-1.7, 0, 6.01]], "born_charges_e": [{"site": "Ni", "mean": 3.47, "tensor": [[3.64, 0.39, -0.71], [-0.15, 3.89, -0.77], [-0.47, -0.19, 2.89]]}, {"site": "P1", "mean": 4.78, "tensor": [[5.11, -0.64, -1.11], [0.22, 4.46, -1.4], [0.89, -0.85, 4.75]]}, {"site": "P2", "mean": 4.98, "tensor": [[5.83, -1.12, -0.55], [1.18, 5.0, -1.62], [-0.52, -2.58, 4.12]]}, {"site": "O1", "mean": -2.02, "tensor": [[-3.33, -0.85, 0.79], [-1.96, -1.65, 0.69], [1.11, 0.66, -1.07]]}, {"site": "O2", "mean": -1.84, "tensor": [[-2.77, 1.74, -0.58], [0.82, -1.66, 0.46], [-1.02, 1.22, -1.08]]}, {"site": "O3", "mean": -1.91, "tensor": [[-0.62, -0.75, 1.05], [0.38, -2.33, 2.09], [-0.62, 1.71, -2.79]]}, {"site": "O4", "mean": -2.14, "tensor": [[-1.29, -1.41, 0.84], [-0.91, -3.56, 1.23], [0.69, 2.29, -1.56]]}, {"site": "O5", "mean": -1.95, "tensor": [[-1.46, -0.28, -0.74], [-0.16, -1.51, -0.78], [-0.81, -0.7, -2.87]]}, {"site": "O6", "mean": -1.53, "tensor": [[-2.33, 1.34, -0.29], [0.8, -1.51, 0.14], [-0.66, 0.51, -0.75]]}, {"site": "O7", "mean": -1.85, "tensor": [[-2.77, 0.31, 1.31], [1.47, -1.13, -1.11], [1.42, -0.6, -1.65]]}], "infrared_active_frequencies_cm-1": [85, 94, 114, 158, 195, 207, 211, 223, 226, 255, 261, 272, 273, 284, 285, 326, 328, 336, 363, 368, 379, 402, 403, 406, 424, 441, 453, 458, 473, 489, 501, 514, 515, 527, 545, 550, 563, 602, 602, 606, 634, 760, 776, 922, 957, 972, 981, 989, 991, 1030, 1034, 1054, 1067, 1097, 1099, 1122, 1169], "permittivity_that_each_adds": [0.01, 0.05, 0.01, 0.12, 0.02, 0.03, 0.04, 0.1, 0.0, 0.0, 0.04, 0.01, 0.0, 0.02, 0.09, 0.04, 0.01, 0.1, 0.09, 0.01, 0.07, 0.01, 0.01, 0.0, 0.14, 0.03, 0.07, 0.01, 0.01, 0.1, 0.0, 0.16, 0.09, 0.01, 0.09, 0.03, 0.05, 0.01, 0.04, 0.03, 0.03, 0.06, 0.02, 0.08, 0.22, 0.44, 0.08, 0.22, 0.37, 0.14, 0.05, 0.0, 0.02, 0.09, 0.04, 0.0, 0.01], "other_optical_frequencies_cm-1": [], "highest_polar_longitudinal_frequency_cm-1": 1192}, "ground_state": {"method": "r²SCAN+U", "program": "dft", "energy_above_hull_meV_per_atom": 193, "magnetic_order": "none"}, "notes_on_the_results": {"notes": ["The k-mesh may be coarse for the vibrations. It wasn't refined further, since a small error in their forces would change the static permittivity by under 4%.", "The least direct gap is only 0.99 eV in r²SCAN+U, whose gaps are usually too narrow, so the electronic permittivity and the figures that grow with it may be too large. In our tests r²SCAN's ε∞ was 7% above measurement in GaAs, but 29% in Cu₂O, whose band edge has d states.", "Of the 3.65 that the ions add to the mean permittivity, 0.44 comes from the vibration at 972 cm⁻¹ (kinetic energy 73% O and 27% P) and 0.37 from that at 991 cm⁻¹ (70% O and 30% P). The lowest vibration that adds 0.1 or more is at 158 cm⁻¹ (67% O, 17% Ni and 16% P), and adds 0.12. The polar vibrations' mean frequency, weighted by what each adds and taken over inverse squares, is 430 cm⁻¹. That leaves out those under 158 cm⁻¹, which together add only 0.07.", "The lowest optical vibration's kinetic energy is 78% O and 16% P, and the highest one's 62% O and 38% P.", "The remaining notes are on the crystal's structure and ground state.", "The crystal's relaxation moved far from the starting structure."]}, "run_times": {"this_property": ["r²SCAN+U DFPT Γ-point phonons, permittivity and Born charges with their ground state (20 atoms, 96 k-points, further k-points of its own for the field's response): 4.7 min on 16 vCPUs (Intel Xeon)."]}}